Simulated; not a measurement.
{"material": "β-In₀.₂₅Ga₁.₇₅O₃/β-AlIn₀.₅Ga₀.₅O₃ on β-In₀.₂₅Ga₁.₇₅O₃(001)", "family": "junctions of β-Ga₂O₃'s alloys", "design": {"substrate": "beta-In0.25Ga1.75O3", "face": "001", "first": "beta-In0.25Ga1.75O3", "second": "beta-AlIn0.5Ga0.5O3"}, "junction": "β-In₀.₂₅Ga₁.₇₅O₃/β-AlIn₀.₅Ga₀.₅O₃ on β-In₀.₂₅Ga₁.₇₅O₃(001)", "structure": "β-gallia", "substrate": "β-In₀.₂₅Ga₁.₇₅O₃", "face": "(001)", "method": {"program": "dft", "version": "0.2.0 for most permittivities and relaxations of superlattices", "settings": "PAW at 520 eV. Each layer is relaxed in r²SCAN as a strained bulk crystal. Its band edges are those of a dielectric-dependent hybrid, which is PBE0 with its share of exact exchange set once to the inverse of the layer's electronic permittivity in r²SCAN. r²SCAN adds the shifts from a finer k-mesh and from spin–orbit coupling. The potentials at the atoms of an r²SCAN superlattice line up the two layers, whose middles are held while the interfaces relax, and the barriers are the mean of its two interfaces'."}, "check_against_measurements": {"summary": "The barrier for electrons was compared with 10 measured junctions of β-(Al,Ga)₂O₃ on β-Ga₂O₃ (Bhuiyan et al., 2020, 2021 and 2023; Wakabayashi et al., 2018), each a valence offset from photoemission plus measured gaps, with up to 52% Al, which was rounded to eighths. Its mean error was 0.07 eV in a value and 0.12 eV in a change between two junctions, but nine of the ten come from one laboratory and are uncertain by 0.15 to 0.2 eV, and four are on (100), which isn't offered here since its calculated value depends by up to 0.2 eV on where the alloy's cell is cut. The barrier for holes, on which the type of alignment rests, failed its check, and the face's effect, alloys with In or more Al, other substrates and the gaps are unchecked.", "properties": {"barrier for electrons": {"bar": "met", "least_change_taken_as_resolved": "0.2 eV"}}, "failed": {"barrier for holes": "an error in a change of 0.133 eV, against a bar of 0.06 and 0.125 for predicting no change"}}, "warnings": "An alloy is one small ordered cell, the interfaces are undoped, and the atoms don't vibrate. Whether a layer could be grown, or would relax its strain, separate or take another structure, is untested.", "definitions": "The barrier for electrons is the second layer's conduction edge less the first's, and that for holes is the first's valence edge less the second's. Of the four methods, the last is the result, and the only one that the check against measurements speaks of. The substrate only sets the lattice in the plane. Strain is positive under tension, against a lattice that in an alloy is interpolated linearly between calculated ones.", "barriers_from_the_first_layer_into_the_second_eV": {"r²SCAN": {"electrons": 0.288, "holes": -0.157}, "HSE06": {"electrons": 0.212, "holes": -0.139}, "dielectric-dependent hybrid": {"electrons": 0.307, "holes": 0.057}, "that hybrid with spin–orbit coupling": {"electrons": 0.307, "holes": 0.057}}, "calculated_alignment": "between straddling and staggered, as one barrier is under 0.1 eV", "layers": [{"material": "β-In₀.₂₅Ga₁.₇₅O₃", "is_an_ordered_model_of_an_alloy": true, "strains_along_the_cell_vectors_in_the_plane_percent": [0.0, 0.0], "principal_strains_in_the_plane_percent": [-0.0, 0.0], "strain_along_the_growth_percent": 0.16, "mean_bonds_A": {"In–O": 2.142, "Ga–O": 2.012, "Ga–O in tetrahedra": 1.848}, "electronic_permittivity_r2scan": 3.82, "share_of_exact_exchange": 0.262, "orbitals_of_the_edges_r2scan": {"valence": {"O 2p": 0.982, "Ga 4p": 0.007, "Ga 3d": 0.006}, "conduction": {"O 2s": 0.308, "O 2p": 0.014, "In 5s": 0.106, "Ga 4s": 0.56, "Ga 4p": 0.011}}, "gap_eV": {"r²SCAN": 2.775, "HSE06": 3.904, "dielectric-dependent hybrid": 4.738, "that hybrid with spin–orbit coupling": 4.739}, "structure_before_relaxing_A": {"symbols": ["O", "O", "O", "O", "O", "O", "O", "O", "O", "O", "O", "O", "In", "Ga", "Ga", "Ga", "Ga", "Ga", "Ga", "Ga"], "cell": [[12.436, 0.0, 0.0], [0.0, 3.086, 0.0], [-1.350711, 0.0, 5.703236]], "positions": [[1.903362, 0.0, 0.627356], [8.121362, 1.543, 0.627356], [5.821123, 0.0, 1.465732], [12.039123, 1.543, 1.465732], [9.694311, 0.0, 2.492314], [3.476311, 1.543, 2.492314], [1.390978, 0.0, 3.210922], [7.608978, 1.543, 3.210922], [5.264166, 0.0, 4.237504], [-0.953834, 1.543, 4.237504], [9.181928, 0.0, 5.07588], [2.963928, 1.543, 5.07588], [7.783637, 0.0, 1.790816], [1.565637, 1.543, 1.790816], [3.301653, 0.0, 3.91242], [9.519653, 1.543, 3.91242], [11.039864, 0.0, 1.169163], [4.821864, 1.543, 1.169163], [0.045425, 0.0, 4.534073], [6.263425, 1.543, 4.534073]]}, "structure_after_relaxing_A": {"symbols": ["O", "O", "O", "O", "O", "O", "O", "O", "O", "O", "O", "O", "In", "Ga", "Ga", "Ga", "Ga", "Ga", "Ga", "Ga"], "cell": [[12.436, 0.0, 0.0], [0.0, 3.086, 0.0], [-1.35245, 0.0, 5.712294]], "positions": [[1.896034, 0.0, 0.640287], [8.156104, 1.543, 0.475237], [5.652708, 0.0, 1.379958], [12.076801, 1.543, 1.493839], [9.810449, 0.0, 2.583323], [3.416493, 1.543, 2.471235], [1.381784, 0.0, 3.21877], [7.651691, 1.543, 3.340353], [5.212701, 0.0, 4.175738], [-0.896458, 1.543, 4.297273], [9.311364, 0.0, 5.150811], [2.941379, 1.543, 5.020524], [7.748036, 0.0, 1.809482], [1.537883, 1.543, 1.804517], [3.275783, 0.0, 3.871332], [9.61594, 1.543, 4.005227], [11.103039, 0.0, 1.229887], [4.683987, 1.543, 1.100602], [0.075279, 0.0, 4.566575], [6.184502, 1.543, 4.487974]]}}, {"material": "β-AlIn₀.₅Ga₀.₅O₃", "is_an_ordered_model_of_an_alloy": true, "strains_along_the_cell_vectors_in_the_plane_percent": [0.33, 0.59], "principal_strains_in_the_plane_percent": [0.33, 0.59], "strain_along_the_growth_percent": 0.19, "mean_bonds_A": {"In–O": 2.142, "Al–O": 1.984, "Al–O in tetrahedra": 1.795, "Ga–O in tetrahedra": 1.838}, "electronic_permittivity_r2scan": 3.44, "share_of_exact_exchange": 0.29, "orbitals_of_the_edges_r2scan": {"valence": {"O 2p": 0.969, "Al 3p": 0.019}, "conduction": {"O 2s": 0.264, "O 2p": 0.127, "In 5s": 0.239, "In 5p": 0.02, "Al 3s": 0.105, "Al 3p": 0.01, "Ga 4s": 0.232}}, "gap_eV": {"r²SCAN": 2.906, "HSE06": 3.977, "dielectric-dependent hybrid": 5.101, "that hybrid with spin–orbit coupling": 5.103}, "structure_before_relaxing_A": {"symbols": ["O", "O", "O", "O", "O", "O", "O", "O", "O", "O", "O", "O", "In", "Al", "In", "Al", "Al", "Ga", "Al", "Ga"], "cell": [[12.436, 0.0, 0.0], [0.0, 3.086, 0.0], [-1.301157, 0.0, 5.655291]], "positions": [[1.908813, 0.0, 0.622082], [8.126813, 1.543, 0.622082], [5.833859, 0.0, 1.45341], [12.051859, 1.543, 1.45341], [9.715966, 0.0, 2.471362], [3.497966, 1.543, 2.471362], [1.418877, 0.0, 3.183929], [7.636877, 1.543, 3.183929], [5.300984, 0.0, 4.201881], [-0.917016, 1.543, 4.201881], [9.22603, 0.0, 5.033209], [3.00803, 1.543, 5.033209], [7.799197, 0.0, 1.775761], [1.581197, 1.543, 1.775761], [3.335646, 0.0, 3.87953], [9.553646, 1.543, 3.87953], [11.050023, 0.0, 1.159335], [4.832023, 1.543, 1.159335], [0.08482, 0.0, 4.495957], [6.30282, 1.543, 4.495957]]}, "structure_after_relaxing_A": {"symbols": ["O", "O", "O", "O", "O", "O", "O", "O", "O", "O", "O", "O", "In", "Al", "In", "Al", "Al", "Ga", "Al", "Ga"], "cell": [[12.436, 0.0, 0.0], [0.0, 3.086, 0.0], [-1.275474, 0.0, 5.681481]], "positions": [[1.666544, -0.0, 0.553174], [8.245702, 1.543, 0.562732], [5.733515, -0.0, 1.466769], [12.005031, 1.543, 1.427993], [9.951729, 0.0, 2.579843], [3.292473, 1.543, 2.26338], [1.208797, -0.0, 3.101638], [7.868053, 1.543, 3.418101], [5.427012, 0.0, 4.214712], [-0.844504, 1.543, 4.253488], [9.493983, 0.0, 5.128307], [2.914824, 1.543, 5.118749], [7.874853, -0.0, 1.893316], [1.404116, 1.543, 1.668924], [3.285673, 0.0, 3.788164], [9.75641, 1.543, 4.012557], [11.142699, 0.0, 1.20081], [4.769474, 1.543, 1.138726], [0.017827, -0.0, 4.480671], [6.391052, 1.543, 4.542755]]}}], "superlattice": {"thicknesses_A": {"β-AlIn₀.₅Ga₀.₅O₃": 14.2, "β-In₀.₂₅Ga₁.₇₅O₃": 14.3}, "atoms_held": [1, 4, 7, 10, 13, 16, 19, 21, 23, 25, 26, 28, 31, 34, 37, 39, 41, 44, 46, 48, 51, 53, 54, 56, 58, 60, 63, 66, 69, 72, 75, 78, 80, 82, 85, 88, 91, 93, 95, 98], "structure_before_relaxing_A": {"symbols": ["O", "O", "O", "O", "O", "O", "O", "O", "O", "O", "O", "O", "O", "O", "O", "O", "O", "O", "O", "O", "O", "O", "O", "O", "O", "O", "O", "O", "O", "O", "In", "In", "In", "Al", "Al", "Al", "In", "In", "Al", "Al", "Al", "Al", "Al", "Ga", "Ga", "Ga", "Al", "Al", "Ga", "Ga", "O", "O", "O", "O", "O", "O", "O", "O", "O", "O", "O", "O", "O", "O", "O", "O", "O", "O", "O", "O", "O", "O", "O", "O", "O", "O", "O", "O", "O", "O", "In", "In", "Ga", "Ga", "Ga", "Ga", "Ga", "Ga", "Ga", "Ga", "Ga", "Ga", "Ga", "Ga", "Ga", "Ga", "Ga", "Ga", "Ga", "Ga"], "cell": [[12.436, 0.0, 0.0], [0.0, 3.086, 0.0], [5.86619, 0.0, 28.484438]], "positions": [[1.666544, 0.0, 0.553174], [12.82707, 0.0, 6.234655], [11.551596, 0.0, 11.916136], [8.245702, 1.543, 0.562732], [6.970228, 1.543, 6.244213], [5.694754, 1.543, 11.925694], [5.733515, 0.0, 1.466769], [4.458041, 0.0, 7.14825], [3.182567, 0.0, 12.829731], [12.005031, 1.543, 1.427993], [10.729557, 1.543, 7.109474], [9.454083, 1.543, 12.790955], [9.951729, 0.0, 2.579843], [8.676255, 0.0, 8.261324], [7.400781, 0.0, 13.942805], [3.292473, 1.543, 2.26338], [2.016999, 1.543, 7.944861], [13.177525, 1.543, 13.626342], [1.208797, 0.0, 3.101638], [12.369323, 0.0, 8.783119], [7.868053, 1.543, 3.418101], [6.592579, 1.543, 9.099582], [5.427012, 0.0, 4.214712], [4.151538, 0.0, 9.896193], [11.591496, 1.543, 4.253488], [10.316022, 1.543, 9.934969], [9.493983, 0.0, 5.128307], [8.218509, 0.0, 10.809788], [2.914824, 1.543, 5.118749], [14.07535, 1.543, 10.80023], [7.874853, 0.0, 1.893316], [6.599379, 0.0, 7.574797], [5.323905, 0.0, 13.256278], [1.404116, 1.543, 1.668924], [12.564642, 1.543, 7.350405], [11.289168, 1.543, 13.031886], [3.285673, 0.0, 3.788164], [2.010199, 0.0, 9.469645], [9.75641, 1.543, 4.012557], [8.480936, 1.543, 9.694038], [11.142699, 0.0, 1.20081], [9.867225, 0.0, 6.882291], [8.591751, 0.0, 12.563772], [4.769474, 1.543, 1.138726], [3.494, 1.543, 6.820207], [14.654526, 1.543, 12.501688], [12.453827, 0.0, 4.480671], [11.178353, 0.0, 10.162152], [6.391052, 1.543, 4.542755], [5.115578, 1.543, 10.224236], [10.467124, 0.0, 17.700136], [9.114674, 0.0, 23.41243], [4.291194, 1.543, 17.535086], [15.374744, 1.543, 23.24738], [14.223798, 0.0, 18.439807], [12.871348, 0.0, 24.152101], [8.211891, 1.543, 18.553688], [6.859441, 1.543, 24.265982], [5.945539, 0.0, 19.643172], [17.029089, 0.0, 25.355466], [11.987583, 1.543, 19.531084], [10.635133, 1.543, 25.243378], [11.305324, 0.0, 14.566325], [9.952874, 0.0, 20.278619], [8.600424, 0.0, 25.990913], [5.139231, 1.543, 14.687908], [16.222781, 1.543, 20.400202], [14.870331, 1.543, 26.112496], [15.136241, 0.0, 15.523293], [13.783791, 0.0, 21.235587], [12.431341, 0.0, 26.947881], [9.027082, 1.543, 15.644828], [7.674632, 1.543, 21.357122], [6.322182, 1.543, 27.069416], [6.798904, 0.0, 16.498366], [5.446454, 0.0, 22.21066], [16.530004, 0.0, 27.922954], [12.864919, 1.543, 16.368079], [11.512469, 1.543, 22.080373], [10.160019, 1.543, 27.792667], [16.319126, 0.0, 18.869331], [14.966676, 0.0, 24.581625], [10.108973, 1.543, 18.864366], [8.756523, 1.543, 24.57666], [13.199323, 0.0, 15.218887], [11.846873, 0.0, 20.931181], [10.494423, 0.0, 26.643475], [7.10348, 1.543, 15.352782], [5.75103, 1.543, 21.065076], [16.83458, 1.543, 26.77737], [7.238129, 0.0, 18.289736], [5.885679, 0.0, 24.00203], [13.255077, 1.543, 18.160451], [11.902627, 1.543, 23.872745], [9.998819, 0.0, 15.91413], [8.646369, 0.0, 21.626424], [7.293919, 0.0, 27.338718], [3.672042, 1.543, 15.835529], [14.755592, 1.543, 21.547823], [13.403142, 1.543, 27.260117]]}, "structure_after_relaxing_A": {"symbols": ["O", "O", "O", "O", "O", "O", "O", "O", "O", "O", "O", "O", "O", "O", "O", "O", "O", "O", "O", "O", "O", "O", "O", "O", "O", "O", "O", "O", "O", "O", "In", "In", "In", "Al", "Al", "Al", "In", "In", "Al", "Al", "Al", "Al", "Al", "Ga", "Ga", "Ga", "Al", "Al", "Ga", "Ga", "O", "O", "O", "O", "O", "O", "O", "O", "O", "O", "O", "O", "O", "O", "O", "O", "O", "O", "O", "O", "O", "O", "O", "O", "O", "O", "O", "O", "O", "O", "In", "In", "Ga", "Ga", "Ga", "Ga", "Ga", "Ga", "Ga", "Ga", "Ga", "Ga", "Ga", "Ga", "Ga", "Ga", "Ga", "Ga", "Ga", "Ga"], "cell": [[12.436, 0.0, 0.0], [0.0, 3.086, 0.0], [5.86619, 0.0, 28.484438]], "positions": [[1.733991, 0.0, 0.649214], [12.82707, 0.0, 6.234655], [11.585826, 0.0, 11.93354], [8.134295, 1.543, 0.491039], [6.970228, 1.543, 6.244213], [5.708376, 1.543, 11.912686], [5.685877, -0.0, 1.440831], [4.458041, 0.0, 7.14825], [3.143156, -0.0, 12.770104], [12.027178, 1.543, 1.429576], [10.729557, 1.543, 7.109474], [9.490418, 1.543, 12.847213], [9.931186, -0.0, 2.56616], [8.676255, 0.0, 8.261324], [7.354538, -0.0, 13.901259], [3.311916, 1.543, 2.263404], [2.016999, 1.543, 7.944861], [13.198727, 1.543, 13.75678], [1.221169, 0.0, 3.123782], [12.369323, 0.0, 8.783119], [7.857092, 1.543, 3.391728], [6.592579, 1.543, 9.099582], [5.436816, 0.0, 4.217827], [4.151538, 0.0, 9.896193], [11.586585, 1.543, 4.236638], [10.316022, 1.543, 9.934969], [9.493983, 0.0, 5.128307], [8.241438, 0.0, 10.821798], [2.914824, 1.543, 5.118749], [14.038704, 1.543, 10.803902], [7.84495, -0.0, 1.845289], [6.599379, 0.0, 7.574797], [5.252011, -0.0, 13.220449], [1.422379, 1.543, 1.739441], [12.564642, 1.543, 7.350405], [11.355835, 1.543, 13.067189], [3.321197, 0.0, 3.789784], [2.010199, 0.0, 9.469645], [9.738163, 1.543, 4.007776], [8.480936, 1.543, 9.694038], [11.150667, 0.0, 1.230897], [9.867225, 0.0, 6.882291], [8.614524, 0.0, 12.574677], [4.742212, 1.543, 1.056756], [3.494, 1.543, 6.820207], [14.592297, 1.543, 12.529601], [12.453827, 0.0, 4.480671], [11.188413, 0.0, 10.173002], [6.391052, 1.543, 4.542755], [5.110727, 1.543, 10.223019], [10.472854, 0.0, 17.697496], [9.114674, 0.0, 23.41243], [4.250988, 1.543, 17.524269], [15.374744, 1.543, 23.24738], [14.223798, 0.0, 18.439807], [12.87214, 0.0, 24.166129], [8.211891, 1.543, 18.553688], [6.861562, 1.543, 24.253975], [5.945539, 0.0, 19.643172], [17.024065, 0.0, 25.36201], [11.987583, 1.543, 19.531084], [10.631515, 1.543, 25.237177], [11.236959, -0.0, 14.479889], [9.952874, 0.0, 20.278619], [8.598318, 0.0, 25.994366], [5.126601, 1.543, 14.725333], [16.222781, 1.543, 20.400202], [14.873755, 1.543, 26.134387], [15.06941, -0.0, 15.49657], [13.783791, 0.0, 21.235587], [12.426097, 0.0, 26.961398], [9.036413, 1.543, 15.669916], [7.674632, 1.543, 21.357122], [6.311043, 1.543, 27.019913], [6.810837, 0.0, 16.48651], [5.446454, 0.0, 22.21066], [16.559238, 0.0, 27.988486], [12.811306, 1.543, 16.347746], [11.512469, 1.543, 22.080373], [10.175961, 1.543, 27.775368], [16.319126, 0.0, 18.869331], [14.978492, 0.0, 24.587736], [10.108973, 1.543, 18.864366], [8.748641, 1.543, 24.570658], [13.105573, -0.0, 15.173536], [11.846873, 0.0, 20.931181], [10.49363, -0.0, 26.617541], [7.136322, 1.543, 15.33862], [5.75103, 1.543, 21.065076], [16.82321, 1.543, 26.81685], [7.240639, -0.0, 18.279591], [5.885679, 0.0, 24.00203], [13.247242, 1.543, 18.142278], [11.902627, 1.543, 23.872745], [10.007922, -0.0, 15.903303], [8.646369, 0.0, 21.626424], [7.265212, -0.0, 27.324109], [3.617648, 1.543, 15.830235], [14.755592, 1.543, 21.547823], [13.399555, 1.543, 27.267915]]}}, "run_times": ["r²SCAN relaxation of a strained layer in the DFT code, 2 runs (20 atoms): 24 to 28 s each on 16 vCPUs (AMD EPYC).", "r²SCAN bands and permittivity of a strained layer in the DFT code, 2 runs (20 atoms): 59 to 82 s each on 16 vCPUs (AMD EPYC).", "r²SCAN, HSE06, dielectric-dependent hybrid and spin–orbit levels of a strained layer in the DFT code, 2 runs (20 atoms): 109 to 140 s each on 16 vCPUs (Intel Xeon).", "r²SCAN relaxation of the superlattice (100 atoms): 118 s on 16 vCPUs (Intel Xeon)."]}